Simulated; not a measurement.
{"formula": "ZrTiO4", "space_group": "I4_1/a", "property": "refractive index and optical absorption", "method": {"name": "r²SCAN by independent particles, moved to HSE06's gap, without excitons, local fields, phonons or spin–orbit coupling", "program": "dft", "known_error": "In our tests on 54 crystals with direct gaps over 1.2 eV, it missed the refractive index measured below the gap by 3% on average, while Abbe numbers were about a quarter too high, and absorption near the edge was often only half the measured."}, "notes": ["The onsets share the error of HSE06's gap. In our tests on 35 oxides of early transition metals to which it gave over 4 eV, HSE06's gap was always wider than the measured one, mostly an edge of absorption, by 1.0 eV on average.", "Coordinates of k are in the reciprocal axes of the conventional cell.", "The remaining notes are on the crystal's structure and ground state.", "In a wide-gap oxide of Ti, V, Nb, Ta, Mo or W, the gap in r²SCAN is typically 0 to 15% below the measured edge of absorption, by our tests."], "structure": {"origin_choice": 2, "cell": {"a": 4.961, "c": 10.485}, "sites": [["Zr", "4a", 0, 0.25, 0.125], ["Ti", "4b", 0, 0.25, 0.625], ["O", "16f", 0.1858, 0.0157, 0.2888]], "relaxed_in": "r²SCAN", "starting_structure": "a calculated one from the Alexandria database"}, "values": {"refractive_index_at_long_wavelengths": 2.23, "electronic_permittivity": 4.97, "refractive_index_at_589_nm": 2.29, "refractive_index_at_589_nm_by_polarisation": {"across c": 2.34, "along c": 2.17}, "birefringence_at_long_wavelengths": 0.15, "birefringence_at_589_nm": 0.166, "abbe_number": 31, "onset_of_direct_absorption_at_1_per_μm_eV": 5.02, "onset_above_band_gap_eV": 0.14, "onset_of_direct_absorption_at_10_per_μm_eV": 5.26, "direct_absorption_at_589_nm_per_μm": 0, "efficiency_of_an_ideal_solar_cell_0.5_μm_thick_by_direct_absorption_percent": 0.0}, "measured": ["Measured on ZrTiO4 (Pbcn): refractive index 2.2 (film, at 500 nm)."], "ground_state": {"method": "r²SCAN", "program": "dft", "energy_above_hull_meV_per_atom": 13, "magnetic_order": "none"}, "notes_on_the_results": {"notes": ["Every transition is moved up by 1.24 eV, which makes the least direct gap 5.02 eV, as in HSE06. The band gap in HSE06 is 4.88 eV, and without phonons nothing is absorbed between the two.", "The transition across r²SCAN's least direct gap, at a point near k = (0, 0, 0.89), is weak: its Kane energy 2|p|²/m is 0.53 eV, as a mean over polarisations (0.79 across c and 0.00 along c). That is summed over the 2 transitions within about 0.03 eV of the lowest. The first transition at that point whose mean Kane energy is 1 eV or more lies 0.81 eV higher.", "Some polarisation reaches 1 per μm at 5.02 eV, and at 5.25 eV all of them do, a spread of 0.23 eV. By axis, it is first reached at 5.02 eV across c and 5.25 eV along c.", "Up to 12 eV, the mean ε₂, smoothed, has peaks of 9.2 at 7.7 eV and 7.0 at 9.3 eV.", "The remaining notes are on the crystal's structure and ground state.", "Another structure of this formula, one from Alexandria in space group P2/c, lies 8 meV per atom below the crystal."]}, "run_times": {"this_property": ["HSE06 single point with band energies (12 atoms, 4×4×4 k-mesh, bands at 4 k-points): 14 s on 16 vCPUs (AMD EPYC).", "r²SCAN single point with independent-particle optics, 2 runs (12 atoms, 128 k-points): 8 s (1 k-point for the optics, 40 empty bands) and 81 s (52 empty bands) on 4 vCPUs (AMD EPYC).", "Together these used 9.7 vCPU-minutes."]}}